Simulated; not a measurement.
{"formula": "SrPd5As2", "space_group": "Immm", "property": "orbital make-up of the electronic states", "method": {"name": "r²SCAN, with Löwdin's projections of the states", "program": "our DFT code", "known_error": "In our tests on 61 crystals, our DFT code and VASP agreed within 0.05 eV on a centre and 1 point on a share nine times in ten, but another choice of orbitals often changes a share by 10 to 60% of itself, and typically moves a centre by 0.1 eV, or by 0.3 for an early metal's d and 0.7 for a metal's p."}, "notes": ["Our DFT code projects the states on free atoms' orbitals, made orthogonal by Löwdin's method, and our own script averages over energy, so counts and shares are approximate.", "A shell's centre is the mean energy of the middle 80% of its filled states, over all its element's atoms, and its marks are the means around their 10% and 90% points. Its count includes its share of the bonds, so a formally empty shell has one too.", "Energies are from the Fermi level, and states are counted down to −12 eV, or −17 for As 4s and As 4p. A shell may have gaps between its marks, so its centre is a mean and needn't be a level. Weight in a distant band can pull a mark far out, and the centre too.", "Densities of states are of both spins, and are converged to about 5%, except beside narrow peaks and in dips. Those at the Fermi level are averaged over about 0.1 eV, so beside a steep edge they take in its tail.", "The rest of the states lies in shells that aren't named, such as most elements' outer s, or in no orbital, as between the atoms. Most metals' empty p shells aren't projected on, so their neighbours' counts and shares take in part of that weight.", "The empty d shell of Sr is projected on for the shares, and not for the counts.", "The d shell of Sr is wide enough to take in part of the neighbours' states, so its weight at the Fermi level can be too high."], "values": {"filled_shells": {"Pd 4d": {"electrons_per_atom": 9.3, "centre_eV": -3.03, "lower_mark_eV": -5.0, "upper_mark_eV": -1.4}, "As 4s": {"electrons_per_atom": 1.6, "centre_eV": -11.99, "lower_mark_eV": -12.7, "upper_mark_eV": -5.4}, "As 4p": {"electrons_per_atom": 3.7, "centre_eV": -4.4, "lower_mark_eV": -6.2, "upper_mark_eV": -0.7}}, "states_at_the_fermi_level_per_eV_per_atom": 0.67, "mean_states_per_eV_per_atom_in_ranges_from_the_fermi_level": {"−1.5 to 0 eV": 0.54, "−0.3 to 0 eV": 0.58, "0 to 0.3 eV": 0.5, "0 to 1.5 eV": 0.4}, "shares_at_the_fermi_level_percent": {"Pd 4d": 52, "As 4p": 29, "Sr 4d": 7, "As 4s": 1, "the rest": 11}, "states_at_the_fermi_level_per_eV_per_atom_of_its_element": {"Sr 4d": 0.38, "Pd 4d": 0.56, "As 4s": 0.029, "As 4p": 0.79}}, "structure": {"cell": {"a": 4.145, "b": 7.198, "c": 9.719}, "sites": [["Sr", "2a", 0, 0, 0], ["Pd", "2d", 0.5, 0, 0.5], ["Pd", "8l", 0, 0.1912, 0.3473], ["As", "4j", 0.5, 0, 0.253]], "relaxed_in": "r²SCAN", "starting_structure": "a calculated one from the Alexandria database"}, "ground_state": {"method": "r²SCAN", "program": "our DFT code", "energy_above_hull_meV_per_atom": 13, "magnetic_order": "none"}, "notes_on_the_results": {"notes": ["Within 1.5 eV of the Fermi level the density of states, per eV and atom and averaged over about 0.1 eV, is highest (0.88) at the lower end of that range. Within 1.5 eV of the Fermi level it is lowest (0.29) at +1.45 eV."]}, "run_times": {"this_property": ["Our DFT code, r²SCAN single point with density of states, 2 runs (8 atoms, 10×10×10 k-mesh, 18×18×18 k-mesh for the density of states): 50 to 52 s each on 16 vCPUs (AMD EPYC).", "Of these, the runs added for the analysis of the shells (methods run: r²SCAN) used 13 vCPU-minutes.", "Of these, the runs added for the analysis of the Fermi level (methods run: r²SCAN) used 14 vCPU-minutes.", "A calculation may also rest on runs that weren't added for it."]}}